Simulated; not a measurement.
{"formula": "RbAuBr2", "space_group": "R-3m", "property": "orbital make-up of the electronic states", "method": {"name": "r²SCAN+rVV10, with Löwdin's projections of the states", "program": "our DFT code", "known_error": "In our tests on 61 crystals, our DFT code and VASP agreed within 0.05 eV on a centre and 1 point on a share nine times in ten, but another choice of orbitals often changes a share by 10 to 60% of itself, and typically moves a centre by 0.1 eV, or by 0.3 for an early metal's d and 0.7 for a metal's p."}, "notes": ["Our DFT code projects the states on free atoms' orbitals, made orthogonal by Löwdin's method, and our own script averages over energy, so counts and shares are approximate.", "A shell's centre is the mean energy of the middle 80% of its filled states, over all its element's atoms, and its marks are the means around their 10% and 90% points. Its count includes its share of the bonds, so a formally empty shell has one too.", "Energies are from the valence-band top, and states are counted down to −12 eV, or −17 for Rb 4p and Br 4p. A shell may have gaps between its marks, so its centre is a mean and needn't be a level. Weight in a distant band can pull a mark far out, and the centre too.", "The shares of the highest filled and the lowest empty state are means over any states that are degenerate with them. Those within 0.3 eV can differ, since a flatter band nearby can outweigh that state.", "These states are calculated without spin–orbit coupling, which would split Au 5d, Br 4p and Rb 4p.", "The remaining notes are on the crystal's structure and ground state.", "In our tests on compounds of Rh, Ir, Pd, Pt or Au with oxygen or a halogen, the gap in r²SCAN+rVV10 was typically 30 to 50% narrower than HSE06's, which may itself be too wide.", "With spin–orbit coupling a gap in r²SCAN+rVV10 is usually too narrow, so it needn't be nearer the real one than the gap without."], "caution": "Some of these results are doubtful; see the notes after them.", "structure": {"cell": {"a": 5.422, "c": 22.534}, "sites": [["Rb", "3a", 0, 0, 0], ["Au", "3b", 0, 0, 0.5], ["Br", "6c", 0, 0, 0.3938]], "relaxed_in": "r²SCAN+rVV10", "starting_structure": "a calculated one from the Alexandria database"}, "values": {"filled_shells": {"Rb 4p": {"electrons_per_atom": 6.0, "centre_eV": -9.54, "lower_mark_eV": -9.6, "upper_mark_eV": -9.5}, "Au 5d": {"electrons_per_atom": 9.7, "centre_eV": -1.46, "lower_mark_eV": -3.3, "upper_mark_eV": -0.3}, "Br 4p": {"electrons_per_atom": 5.6, "centre_eV": -1.75, "lower_mark_eV": -3.7, "upper_mark_eV": -0.2}}, "shares_within_0.3_eV_of_the_valence_band_top_percent": {"Br 4p": 58, "Au 5d": 40, "the rest": 2}, "shares_within_0.3_eV_of_the_conduction_band_bottom_percent": {"Br 4p": 18, "Au 5d": 11, "the rest": 72}, "shares_of_the_highest_filled_state_percent": {"Br 4p": 62, "Au 5d": 37, "the rest": 1}, "shares_of_the_lowest_empty_state_percent": {"Br 4p": 15, "Au 5d": 11, "the rest": 74}}, "ground_state": {"method": "r²SCAN+rVV10", "program": "our DFT code", "energy_above_hull_meV_per_atom": 164, "magnetic_order": "none"}, "notes_on_the_results": {"notes": ["The highest energy at which Rb 4p holds most of the states is −9.45 eV, and the next band begins 4.70 eV above that.", "The rest of the states lies in shells that aren't named, such as most elements' outer s, or in no orbital, as between the atoms. At the conduction-band bottom it is so large that the named shells are a poor description. Most metals' empty p shells aren't projected on, so their neighbours' counts and shares take in part of that weight."]}, "run_times": {"this_property": ["Our DFT code, r²SCAN+rVV10 single point with density of states (4 atoms, 6×6×6 k-mesh, 12×12×12 k-mesh for the density of states): 25 s on 16 vCPUs (Intel Xeon)."]}}